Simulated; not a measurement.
{"formula": "Li2BeB2O5", "space_group": "C2/c", "property": "Bader charges", "method": {"name": "r²SCAN, with Bader's analysis of the density", "program": "our DFT code", "known_error": "In our tests on over 100 crystals, our DFT code's and VASP's mean charges of an element differed by 0.01 e in the median, and by about 0.3 e at most, in perchlorates, where our DFT code's match a calculation with all the electrons."}, "notes": ["A Bader charge is not an oxidation state: in a salt it's usually smaller, and in an alloy it also counts how the atoms share the space.", "Our own script averages the atoms' charges, and gives any maximum of the density on a bond between two like atoms of a non-metal or metalloid to those atoms.", "The remaining notes are on the crystal's structure and ground state.", "The gap in r²SCAN is typically 20 to 30% too narrow, by our tests."], "structure": {"cell": {"a": 5.38, "b": 8.301, "c": 7.955, "beta": 96.84}, "sites": [["Li", "8f", -0.0016, 0.2237, 0.0687], ["Be", "4e", 0, 0.7626, 0.25], ["B", "8f", 0.1869, 0.4865, 0.1679], ["O", "4e", 0, 0.4116, 0.25], ["O", "8f", 0.1515, 0.1186, 0.891], ["O", "8f", 0.1857, 0.3511, 0.65]], "relaxed_in": "r²SCAN", "starting_structure": "a calculated one from the Open Quantum Materials Database"}, "values": {"mean_charges_e": {"Li": 0.91, "Be": 1.76, "B": 2.42, "O": -1.68}, "mean_basin_volumes_Å3": {"Li": 3.1, "Be": 1.4, "B": 1.5, "O": 15.5}}, "ground_state": {"method": "r²SCAN", "program": "our DFT code", "energy_above_hull_meV_per_atom": 33, "magnetic_order": "none"}, "run_times": {"this_property": ["Our DFT code, r²SCAN single point with Bader charges (20 atoms, 240 k-points): 10 s on 16 vCPUs (Intel Xeon)."]}}